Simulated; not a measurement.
{"formula": "Ba5Mg", "space_group": "Cmmm", "property": "Bader charges", "method": {"name": "r²SCAN, with Bader's analysis of the density", "program": "our DFT code", "known_error": "In our tests on over 100 crystals, our DFT code's and VASP's mean charges of an element differed by 0.01 e in the median, and by about 0.3 e at most, in perchlorates, where our DFT code's match a calculation with all the electrons."}, "notes": ["Sites are numbered by element in the order of the structure's list, and are given only where an element's atoms differ by 0.05 e or more.", "A Bader charge is not an oxidation state: in a salt it's usually smaller, and in an alloy it also counts how the atoms share the space.", "Our own script averages the atoms' charges, and gives any maximum of the density on a bond between two like atoms of a non-metal or metalloid to those atoms."], "caution": "Some of these results are doubtful; see the notes after them.", "values": {"mean_charges_e": null}, "structure": {"cell": {"a": 4.977, "b": 20.17, "c": 6.713}, "sites": [["Ba", "2a", 0, 0, 0], ["Ba", "4i", 0, 0.3333, 0], ["Ba", "4j", 0, 0.1481, 0.5], ["Mg", "2c", 0.5, 0, 0.5]], "relaxed_in": "r²SCAN", "starting_structure": "a calculated one from the Alexandria database"}, "ground_state": {"method": "r²SCAN", "program": "our DFT code", "energy_above_hull_meV_per_atom": 42, "magnetic_order": "antiferromagnetic"}, "notes_on_the_results": {"notes": ["A run for this analysis departs from the ground state's: a moment differs by 0.53 μB. So one of the two isn't converged, or they are in different states. For that reason its figures, which follow, don't count as the crystal's values.", "Bader charges, in e, as each element's mean: Ba +0.32 and Mg −1.60.", "Where an element's atoms differ, their charges by site are: Ba1 +0.63, Ba2 +0.00 and Ba3 +0.49.", "The atoms' regions have mean volumes, in Å³, of: Ba 53.3 and Mg 70.4.", "The remaining notes are on the crystal's structure and ground state.", "Another structure of this formula, one from Alexandria in space group P4/mmm, lies 34 meV per atom below the crystal.", "DFT often gives a metal weak moments that the real one lacks, so this one's may not be real."]}, "run_times": {"this_property": ["Our DFT code, r²SCAN single point with Bader charges (12 atoms, 140 k-points, spin-polarised): 3.6 min on 16 vCPUs (AMD EPYC)."]}}